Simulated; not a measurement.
{"formula": "KPrF4", "space_group": "Pnma", "property": "lattice thermal conductivity", "of": {"temperature_K": 300}, "method": {"name": "the phonons' Boltzmann equation with three-phonon, four-phonon and isotope scattering, and wave-like tunnelling between branches, on forces from r²SCAN", "program": "Our DFT code, phono3py 4.13 and FourPhonon 1.3, with our own scripts for the force constants", "known_error": "In our test of r²SCAN near 300 K on 44 crystals that are bonded in three dimensions, it lay typically 13% above single crystals' measured values and 50% above polycrystals', and one in ten was off by a factor of 2."}, "notes": ["The conductivity is a mean over directions, for the perfect lattice as it is at 0 K, whether or not that survives to this temperature.", "The force constants were fitted to the forces in 58 randomly displaced supercells, with Born charges found by perturbation theory in our DFT code with r²SCAN.", "The strongest bonds set the cubic forces' share, which says little of a loosely held atom.", "The carriers' medians are weighted by the heat that each mode carries, and that of the free path needn't be the product of the other two. These medians follow whichever modes still carry the heat, so more scattering can raise them.", "The carriers' speed along a direction is only its part that way, and the figures that name no direction are of the mean.", "Branches are counted from the lowest at each wavevector.", "The phonons' mesh has 273 wavevectors, and a listed mode's share of the heat is that of all its equivalent wavevectors together. The modes nearest Γ also stand for the longer waves that the mesh misses, so their shares, and those of the lowest frequencies, depend on the mesh.", "Tunnelling between branches is in the conductivity, and is left out of the shares of the heat and of the medians.", "The 4f levels of Pr, which scatter phonons and hold heat in a real crystal, are left out.", "An element's sites are numbered in the order in which the structure lists them.", "Wavevectors q are in the reciprocal axes of the conventional cell.", "Our tests of these vibrations against measurement had no crystal with a partly filled 4f shell in the core.", "The remaining notes are on the crystal's structure and ground state.", "Pr is calculated as trivalent, with its 4f electrons held in the core, so their moment and levels are left out. Its PAW file is pslibrary's, regenerated with an added f projector that was set by agreement with VASP.", "Pr's filled 4f level can really lie above the anions' bands, and narrow the gap greatly.", "The gap in r²SCAN is usually too narrow, unless a real 4f level lies inside it."], "caution": "The crystal's structure or ground state is in some doubt; see the notes after the results.", "values": {"conductivity_W_per_m_K": 2.6, "conductivity_by_axis_W_per_m_K": {"a": 2.4, "b": 3.9, "c": 1.5}, "isotopically_pure_conductivity_W_per_m_K": 2.6, "conductivity_in_100_nm_grains_W_per_m_K": 2.1, "conductivity_by_axis_within_one_100_nm_grain_W_per_m_K": {"a": 1.9, "b": 3.3, "c": 1.2}, "frequency_below_which_heat_is_carried_in_100_nm_grains_cm-1": {"50%": 67, "90%": 158}, "percent_of_heat_by_the_lowest_three_branches_in_100_nm_grains": 44, "lattice_thermal_diffusivity_mm2_per_s": 1.1, "isochoric_heat_capacity_MJ_per_m3_K": 2.42, "heat_carriers": {"median_free_path_nm": 13, "median_speed_km_per_s": 2.4, "median_lifetime_ps": 5.2, "percent_of_heat_capacity_that_carries_half_the_heat": 1.2}, "heat_carriers_along_the_best_direction": {"median_speed_km_per_s": 2.0, "median_lifetime_ps": 3.4, "percent_of_heat_capacity_that_carries_half_the_heat": 1.6}, "heat_carriers_along_the_worst_direction": {"median_speed_km_per_s": 1.8, "median_lifetime_ps": 11, "percent_of_heat_capacity_that_carries_half_the_heat": 0.19}, "frequency_below_which_heat_is_carried_cm-1": {"50%": 55, "90%": 141}, "percent_of_heat_by_frequency_cm-1": {"0 to 50": 46, "50 to 75": 19, "75 to 100": 12, "100 to 125": 8, "125 to 150": 7, "150 to 175": 2, "175 to 200": 1, "200 to 225": 1, "over 225": 5}, "percent_of_heat_by_branch": {"1": 18, "2": 17, "3": 16, "4": 8, "5": 10, "6": 4, "7 to 72": 26}, "modes_that_carry_the_most_heat": [{"branch": 3, "at": "q = (0, 1/13, 0)", "equivalent_wavevectors": 2, "frequency_cm-1": 36, "speed_km_per_s": 5.2, "lifetime_ps": 23, "percent_of_heat": 4.0}, {"branch": 3, "at": "q = (1/7, 0, 0)", "equivalent_wavevectors": 2, "frequency_cm-1": 36, "speed_km_per_s": 4.6, "lifetime_ps": 22, "percent_of_heat": 3.3}, {"branch": 2, "at": "q = (1/7, 1/13, 0)", "equivalent_wavevectors": 4, "frequency_cm-1": 28, "speed_km_per_s": 2.7, "lifetime_ps": 32, "percent_of_heat": 2.6}, {"branch": 3, "at": "q = (0, 0, 1/3)", "equivalent_wavevectors": 2, "frequency_cm-1": 29, "speed_km_per_s": 3.9, "lifetime_ps": 22, "percent_of_heat": 2.3}, {"branch": 2, "at": "q = (1/7, 1/13, 1/3)", "equivalent_wavevectors": 8, "frequency_cm-1": 34, "speed_km_per_s": 2.7, "lifetime_ps": 15, "percent_of_heat": 2.2}, {"branch": 5, "at": "q = (0, 1/13, 1/3)", "equivalent_wavevectors": 4, "frequency_cm-1": 44, "speed_km_per_s": 4.5, "lifetime_ps": 9.0, "percent_of_heat": 2.1}, {"branch": 5, "at": "q = (1/7, 0, 1/3)", "equivalent_wavevectors": 4, "frequency_cm-1": 47, "speed_km_per_s": 4.0, "lifetime_ps": 10, "percent_of_heat": 2.0}, {"branch": 5, "at": "q = (1/7, 1/13, 1/3)", "equivalent_wavevectors": 8, "frequency_cm-1": 57, "speed_km_per_s": 4.1, "lifetime_ps": 5.5, "percent_of_heat": 1.9}], "heat_capacity_weighted_anharmonic_linewidth_percent_of_frequency": 3.1, "cubic_forces_at_classical_thermal_displacements_percent_of_harmonic": 20, "four_phonon_percent_of_heat_carrying_phonons_scattering": 7, "tunnelling_percent_of_conductivity": 13}, "structure": {"cell": {"a": 6.257, "b": 3.78, "c": 15.594}, "sites": [["K", "4c", 0.2213, 0.25, 0.203], ["Pr", "4c", 0.2517, 0.25, 0.9386], ["F", "4c", 0.0053, 0.25, 0.0593], ["F", "4c", 0.0886, 0.25, 0.8045], ["F", "4c", 0.1014, 0.25, 0.3646], ["F", "4c", 0.1373, 0.25, 0.5365]], "relaxed_in": "r²SCAN", "starting_structure": "a measured one from the Crystallography Open Database"}, "ground_state": {"method": "r²SCAN", "program": "our DFT code", "energy_above_hull_meV_per_atom": 0, "magnetic_order_without_4f_moments": "none"}, "notes_on_the_results": {"notes": ["The conductivity would be 7% higher without four-phonon scattering, and unchanged in the relaxation-time approximation.", "Our own correction for the longest sound waves, which phono3py's mesh samples poorly, gives 12% of the conductivity.", "The grains' walls are taken to scatter every phonon. The conductivity in grains includes 0.34 W/(m K) of tunnelling, which was calculated again with the walls' scattering added to the modes' widths. The values by axis within one grain include tunnelling.", "Tunnelling isn't calculated again for the mean values without four-phonon scattering and with one isotope of each element, but is held at 0.34 W/(m K).", "By the fitted force constants, the lowest optical mode at Γ is 38 cm⁻¹, moving the atoms mostly along b, with 70% of its kinetic energy on Pr and 30% on F (11% on F4); and the lowest mode of the waves that double the cell, at q = (0, 0, 1/2), is 24 cm⁻¹, moving the atoms mostly along b, with 59% of its kinetic energy on Pr, 29% on F and 12% on K. Under 40 cm⁻¹ the fit can be off by tens of cm⁻¹, and can hide a weak instability. A mode can be low because its atoms are heavy, so these shares needn't show which atom is held most loosely.", "A separate calculation of its harmonic spectrum, by frozen waves, found no imaginary mode at its own wavevectors.", "The remaining notes are on the crystal's structure and ground state.", "Learned potentials relaxed some other structures of this formula and put them higher, and DFT didn't calculate them, so one may still be lower."]}, "run_times": {"this_property": ["Drawing of randomly displaced supercells: 3 s on 4 vCPUs (AMD EPYC).", "Our DFT code, r²SCAN single point, 62 runs: from 9 s (72 atoms, 4 k-points) to 26 s (120 atoms, 4 k-points) on 16 vCPUs (AMD EPYC), summing to 15 min.", "Our DFT code, r²SCAN DFPT permittivity and Born charges with their ground state (24 atoms, 24 k-points): 2.1 min on 16 vCPUs (AMD EPYC).", "phono3py and FourPhonon, phonon Boltzmann transport with three-phonon scattering and randomly sampled four-phonon processes, after a fit of force constants to given forces (24 atoms, 273 three-phonon q-points): 4.8 min on 16 vCPUs (Intel Xeon).", "Together these used 6.0 vCPU-hours."]}}